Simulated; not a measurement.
{"material": "amorphous Mg₄₉Si₄₃La₈ oxynitride with 8% N", "family": "silicate, aluminate and oxynitride glasses", "design": {"Al": 0, "Mg": 49, "Sr": 0, "La": 8, "Y": 0, "Sc": 0, "Ta": 0, "Ti": 0, "nitrogen": 8}, "nominal_atomic_percent": {"Mg": 20.3, "Si": 17.82, "La": 3.31, "O": 53.88, "N": 4.68}, "method": "A learned potential (a NEP fitted to r²SCAN) cooled 16 melts of about 400 atoms from 3850 K at 7 K/ps in LAMMPS. Anions were kept from pairing in the melts, and any percentage of N in the name is of the anions. The densities and neighbours are the potential's, at 300 K, over the 16 that stayed amorphous. The mean coordination counts the anions around a cation, which lie within 3.2 Å of La, 2.7 Å of Mg and 2.1 Å of Si, or 0.1 Å more for nitrogen. The neighbours are counted in the same way. The rest are means over small cells, which the potential quenched faster. r²SCAN in the DFT code relaxed the atoms without spin, in a cell whose volume the potential had set, and HSE06 was run on the result. A gap lies between a cell's highest filled and lowest empty levels at Γ, so tail and defect states count. The formation energy is from the elements' crystals and O₂ and N₂ molecules, with no correction. The quench is many orders of magnitude faster than any real melt's, and the glass has no hydrogen or pores, so a deposited film may be denser or lighter. This composition may crystallise, unmix or lose nitrogen when it is really melted.", "check_against_measurements": {"summary": "This method's density was compared with 56 measurements on bulk silicate, aluminate and oxynitride glasses, of which 23 were new after the potential's last refit. It was 4% low on average and 11% low at worst, in the only glass with Ta, and a change between two glasses was off by 3.7% (root mean square). Only one glass had Ti, and every one with nitrogen also had Mg, Sr, Sc, Y or La. The number density is the same quantity over the known mean mass, so it has the same errors. No deposited film was compared, and nor was any gap, formation energy or coordination number.", "properties": {"density": {"bar": "met", "least_change_taken_as_resolved": "8%"}, "number density": {"bar": "met", "least_change_taken_as_resolved": "8%"}}}, "density_g_per_cm3": {"mean": 3.147, "standard_error": 0.008}, "atoms_per_nm3": {"mean": 79.557, "standard_error": 0.187}, "mean_coordination": {"mean": 4.675, "standard_error": 0.011}, "formation_energy_ev_per_atom": {"mean": -2.844, "standard_error": 0.015}, "r2scan_gap_ev": {"mean": 3.646, "standard_error": 0.133}, "hse06_gap_ev": {"mean": 4.578, "standard_error": 0.144}, "each_glass_density_g_per_cm3": [3.168, 3.154, 3.16, 3.129, 3.181, 3.101, 3.073, 3.173, 3.181, 3.126, 3.18, 3.178, 3.118, 3.142, 3.152, 3.128], "neighbours": {"La": {"O": {"number": 6.896, "distance_angstrom": 2.585}, "N": {"number": 0.467, "distance_angstrom": 2.709}}, "Mg": {"O": {"number": 4.533, "distance_angstrom": 2.087}, "N": {"number": 0.296, "distance_angstrom": 2.201}}, "Si": {"O": {"number": 3.454, "distance_angstrom": 1.642}, "N": {"number": 0.546, "distance_angstrom": 1.706}}}, "small_cells": {"asked": 6, "relaxed": 6, "with_hse06": 6, "whose_relaxation_ended_early": 0, "with_crystalline_order": 0}, "run_times": ["a learned potential's quench at 7 K/ps in LAMMPS, 4 melts to a run, 4 runs (398 to 401 atoms): 3,620 to 4,806 s each on 4 vCPUs (AMD EPYC, Intel Xeon).", "a learned potential's quench of 6 small cells in LAMMPS (82 atoms): 307 s on 4 vCPUs (AMD EPYC).", "r²SCAN relaxation, 6 runs (77 to 82 atoms): 19 to 91 s each on 16 vCPUs (AMD EPYC).", "r²SCAN single point, 6 runs (77 to 82 atoms): 5 to 11 s each on 16 vCPUs (AMD EPYC, Intel Xeon).", "HSE06 single point, 6 runs (77 to 82 atoms): 11 to 69 s each on 16 vCPUs (AMD EPYC, Intel Xeon)."]}